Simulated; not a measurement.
{"formula": "Cs2AgScF6", "space_group": "Fm-3m", "property": "spin–orbit splittings at the band edges", "method": {"name": "r²SCAN with spin–orbit coupling", "program": "dft", "known_error": "In our tests on 11 semiconductors with no atom heavier than tellurium, r²SCAN's split-off energies were typically 5% under the measured ones (in Carrier and Wei, arXiv:cond-mat/0403409), while its gaps are usually too narrow, and its spin splittings have had only one test against measurement (Sakano et al., arXiv:1205.3005)."}, "notes": ["The bands, and so the gap, were made self-consistent with spin–orbit coupling, with no atom moved.", "The crystal has an inversion, which with time reversal keeps every level twofold, so no band's spins are split.", "The remaining notes are on the crystal's structure and ground state.", "r²SCAN puts Cu's and Ag's filled d levels too high, so such a compound's gap is typically 1 to 2 eV too narrow, and can close."], "structure": {"cell": {"a": 8.973}, "sites": [["Cs", "8c", 0.25, 0.25, 0.25], ["Ag", "4a", 0, 0, 0], ["Sc", "4b", 0.5, 0.5, 0.5], ["F", "24e", 0.2745, 0, 0]], "relaxed_in": "r²SCAN", "starting_structure": "a calculated one from the Materials Project"}, "values": {"r²SCAN_gap_without_the_coupling_eV": 4.26, "r²SCAN_gap_with_the_coupling_eV": 4.19, "valence_top_at": "L", "conduction_bottom_at": "Γ", "valence_spin_splitting_meV": 0, "valence_spin_splitting_coefficient_α_eV_Å": 0, "conduction_spin_splitting_meV": 0, "conduction_spin_splitting_coefficient_α_eV_Å": 0}, "ground_state": {"method": "r²SCAN", "program": "dft", "energy_above_hull_meV_per_atom": 0, "magnetic_order": "none"}, "notes_on_the_results": {"notes": ["Without the coupling, neither edge is a threefold level that lies clear of the other bands, so no split-off energy is given."]}, "run_times": {"this_property": ["r²SCAN+SOC single point with band energies (10 atoms, 4×4×4 k-mesh, with a search for the band edges over many further k-points): 6 s on 16 vCPUs (AMD EPYC)."]}}